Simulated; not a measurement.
{"formula": "Na2Ba2UO2S4", "space_group": "P-1", "property": "point defect", "of": {"defect": "S vacancy", "site": ["S", "2i", 0.319, 0.6576, 0.8196]}, "method": {"name": "HSE06 supercell at one k-point, with the atoms held where r²SCAN left them after a search in PBEsol, and corrected for its size", "program": "VASP 6.6.1, with our DFT code for the band gap and the permittivities, and pydefect 0.10.1 for the correction", "known_error": "Seven anion vacancies' levels were 0.5 eV from measured ones on average."}, "notes": ["The remaining notes are on the crystal's structure and ground state.", "The gap in r²SCAN is typically 20 to 30% too narrow, by our tests."], "caution": "Some of these results are doubtful; see the notes after them.", "values": {"stable_charges": null, "transition_levels": null}, "structure": {"cell": {"a": 6.394, "b": 6.744, "c": 6.793, "alpha": 81.21, "beta": 67.13, "gamma": 72.77}, "sites": [["Na", "2i", 0.1291, 0.4063, 0.2104], ["Ba", "2i", 0.4187, 0.8095, 0.3247], ["U", "1a", 0, 0, 0], ["O", "2i", 0.2353, 0.0845, 0.0445], ["S", "2i", 0.1016, 0.1988, 0.6177], ["S", "2i", 0.319, 0.6576, 0.8196]], "relaxed_in": "r²SCAN", "starting_structure": "a measured one from the Crystallography Open Database"}, "ground_state": {"method": "r²SCAN", "program": "our DFT code", "energy_above_hull_meV_per_atom": 0, "magnetic_order": "none"}, "notes_on_the_results": {"notes": ["Charges from +2 to 0 were calculated, in a supercell of 55 atoms whose images lie 10.6 Å apart. There, at one mean-value k-point, away from Γ, VASP relaxed six defect structures with PBEsol, and then, with r²SCAN, the best at each charge that the defect held. A relaxation stops, often at its first step in the second functional, once it is predicted to gain under 4 meV more in the first or 8 meV in the second, and that gain is counted. One that runs out of steps may have up to 50 meV left. The size correction (after Kumagai and Oba) uses a static permittivity of 10.6 to 15.3 by axis. Of two sites it is on the one that is lowest at a charge of +2, by 0.43 eV in PBEsol. Its other charges were started only there, and on another site its levels may differ.", "VASP then ran HSE06 on three of the defect's structures and on the perfect cell, with the atoms held. Those are the states that were stable in r²SCAN or might become so, and the hybrid hasn't tested any other charge. The valence-band top is the perfect cell's highest level, moved by r²SCAN's step from its k-point to the true top, and the gap of 2.6 eV is HSE06's by our DFT code. These values leave out spin–orbit coupling, which narrows the ground state's gap by 0.07 eV.", "Its levels in HSE06 aren't settled, since not every run finished soundly.", "Counting from the valence-band top, the study from r²SCAN's energies, in the same gap, has (+2/+1) at 0.92 eV; (+1/0) not settled.", "These further numbers aren't settled. By HSE06's own states, at +2 and +1, (+2/+1) lies 0.75 eV above the valence-band top."]}, "run_times": {"this_property": ["Our DFT code, r²SCAN single point (11 atoms, 36 k-points): 7 s on 4 vCPUs (AMD EPYC).", "Our DFT code, HSE06 single point with band energies (11 atoms, 75 k-points, bands at 4 k-points): 3.0 min on 32 vCPUs (AMD EPYC).", "Our DFT code, r²SCAN single point with band energies (11 atoms, 80 k-points, bands at 4 k-points): 20 s on 4 vCPUs (AMD EPYC).", "Our DFT code, r²SCAN DFPT Γ-point phonons, permittivity and Born charges with their ground state (11 atoms, 120 k-points, 288-point k-mesh for the field's response in a reduced basis, 8×8×8 k-mesh for the sum of the electric susceptibility): 7.3 min on 16 vCPUs (AMD EPYC).", "pydefect, finite-size charge corrections, 8 runs: 2 to 3 s each on 4 vCPUs, summing to 19 s.", "Its runs, timed or not, include those on the perfect crystal, and the semilocal search for the defect's structures."]}}